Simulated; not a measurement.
{"formula": "BaHo2ZnO5", "space_group": "Pnma", "property": "formation and cohesive energy", "units": {"formation energy": "eV per atom"}, "notes": ["The measured volume is a single paper's, mostly at room temperature, and other papers' can differ from it by 1 or 2%.", "These energies are for 0 K, without zero-point motion, and without spin–orbit coupling unless their method names it.", "The starting structure is a measured one from the Crystallography Open Database, with 36 atoms in the primitive cell.", "Our PAW files hold the 4f electrons of Ho in the core, as those of a trivalent ion, so its 4f moments and levels are left out unless a method treats that shell by name.", "A method without structure_from relaxed the crystal itself. Its time sums all of its runs on this crystal, with any search of magnetic orders. A method with structure_from starts from that ground state, whose runs its time leaves out, and so does one with relaxed_again_from, which then relaxes the crystal by its own method. Runs on elements and free atoms, which many crystals share, are mostly left out too. Machines differ, so like runs' times can differ severalfold. K-points are counted before symmetry."], "calculated": {"the local density approximation": [{"method": "LDA", "program": "dft", "notes": ["Its PAW files were made for PBE, and in tests two programs' LDA formation energies typically differed by 0.01 eV per atom, and by 0.02 in oxides."], "values": {"formation energy": -3.273}, "volume_above_measured_percent": -6.6, "vCPU_hours": 0.44, "longest_run": "LDA single point (36 atoms, 24 k-points, spin-polarised): 61 s on 4 vCPUs (AMD EPYC)"}], "GGAs": [{"method": "BLYP", "program": "dft", "values": {"formation energy": -2.982}, "volume_above_measured_percent": 4.7, "vCPU_hours": 0.49, "longest_run": "BLYP single point (36 atoms, 24 k-points, spin-polarised): 59 s on 4 vCPUs (AMD EPYC)"}, {"method": "PBE", "program": "dft", "values": {"formation energy": -2.88}, "volume_above_measured_percent": 0.8, "vCPU_hours": 0.56, "longest_run": "PBE single point (36 atoms, 24 k-points, spin-polarised): 69 s on 4 vCPUs (AMD EPYC)"}, {"method": "PBEsol", "program": "dft", "values": {"formation energy": -2.998}, "volume_above_measured_percent": -3.5, "vCPU_hours": 0.73, "longest_run": "PBEsol single point with band energies (36 atoms, 24 k-points, bands at 60 k-points): 75 s on 16 vCPUs (Intel Xeon)"}, {"method": "revPBE", "program": "dft", "values": {"formation energy": -2.718}, "volume_above_measured_percent": 3.2, "vCPU_hours": 0.44, "longest_run": "revPBE single point (36 atoms, 24 k-points, spin-polarised): 69 s on 4 vCPUs (AMD EPYC)"}, {"method": "RPBE", "program": "dft", "values": {"formation energy": -2.698}, "volume_above_measured_percent": 4.1, "vCPU_hours": 0.51, "longest_run": "RPBE single point (36 atoms, 24 k-points, spin-polarised): 70 s on 4 vCPUs (AMD EPYC)"}], "GGAs with dispersion forces": [{"method": "PBE+D3", "program": "dft", "values": {"formation energy": -2.981}, "volume_above_measured_percent": -1.4, "vCPU_hours": 0.48, "longest_run": "PBE+D3 single point (36 atoms, 24 k-points, spin-polarised): 69 s on 4 vCPUs (AMD EPYC)"}, {"method": "revPBE+D3", "program": "dft", "values": {"formation energy": -2.908}, "volume_above_measured_percent": -1.2, "vCPU_hours": 0.87, "longest_run": "revPBE+D3 relaxation (36 atoms, 24 k-points, 6 steps): 2.1 min on 16 vCPUs (Intel Xeon)"}], "meta-GGAs": [{"method": "r²SCAN", "program": "dft", "values": {}, "volume_above_measured_percent": -1.9, "vCPU_hours": 0.54, "longest_run": "r²SCAN single point with band energies (36 atoms, 24 k-points, bands at 58 k-points): 39 s on 16 vCPUs (AMD EPYC)"}, {"method": "r²SCAN+D3", "program": "dft", "values": {"formation energy": -3.257}, "volume_above_measured_percent": -2.9, "vCPU_hours": 0.37, "longest_run": "r²SCAN+D3 single point with band energies (36 atoms, 24 k-points, bands at 60 k-points): 37 s on 16 vCPUs (Intel Xeon)"}, {"method": "r²SCAN+D4", "program": "dft", "values": {"formation energy": -3.258}, "volume_above_measured_percent": -2.5, "vCPU_hours": 0.51, "longest_run": "r²SCAN+D4 single point (36 atoms, 80 k-points): 65 s on 16 vCPUs (AMD EPYC)"}, {"method": "r²SCAN+rVV10", "program": "dft", "values": {}, "volume_above_measured_percent": -3.0, "vCPU_hours": 0.8, "longest_run": "r²SCAN+rVV10 single point with band energies (36 atoms, 24 k-points, bands at 60 k-points): 2.0 min on 16 vCPUs (Intel Xeon)"}], "hybrid functionals": [{"method": "B3LYP", "program": "dft", "values": {"formation energy": -3.149}, "volume_above_measured_percent": 1.6, "vCPU_hours": 5.1, "longest_run": "B3LYP single point with band energies (36 atoms, 18 k-points, bands at 3 k-points): 8.8 min on 16 vCPUs (Intel Xeon)"}, {"method": "HSE06", "program": "dft", "values": {"formation energy": -3.006}, "volume_above_measured_percent": -1.8, "vCPU_hours": 5.4, "longest_run": "HSE06 relaxation (36 atoms, 8 k-points, 6 steps): 15 min on 16 vCPUs (Intel Xeon)"}, {"method": "HSE06+D3", "program": "dft", "values": {"formation energy": -3.14}, "volume_above_measured_percent": -4.7, "vCPU_hours": 5.6, "longest_run": "HSE06+D3 relaxation (36 atoms, 8 k-points, 6 steps): 17 min on 16 vCPUs (Intel Xeon)"}, {"method": "HSEsol", "program": "dft", "values": {"formation energy": -3.12}, "volume_above_measured_percent": -4.6, "vCPU_hours": 5.0, "longest_run": "HSEsol relaxation (36 atoms, 8 k-points, 6 steps): 15 min on 16 vCPUs (Intel Xeon)"}, {"method": "PBE0", "program": "dft", "values": {}, "volume_above_measured_percent": -1.8, "vCPU_hours": 3.7, "longest_run": "PBE0 relaxation (36 atoms, 8 k-points, 6 steps): 8.8 min on 16 vCPUs (Intel Xeon)"}, {"method": "r²SCAN0", "program": "dft", "values": {"formation energy": -3.242}, "volume_above_measured_percent": -3.1, "vCPU_hours": 4.1, "longest_run": "r²SCAN0 relaxation (36 atoms, 8 k-points, 6 steps): 12 min on 16 vCPUs (AMD EPYC)"}, {"method": "r²SCANh", "program": "dft", "values": {"formation energy": -3.222}, "volume_above_measured_percent": -2.4, "vCPU_hours": 2.5, "longest_run": "r²SCANh relaxation (36 atoms, 8 k-points, 5 steps): 3.8 min on 16 vCPUs (AMD EPYC)"}]}}